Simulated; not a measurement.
{"formula": "PdSn4", "space_group": "Ccce", "property": "surface energy and work function", "of": {"face": "(1 1 0)", "termination": "Sn, with Sn at 0.89 Å and Pd at 1.15 Å beneath it as cut"}, "method": {"name": "r²SCAN on a slab", "program": "dft", "known_error": "In our r²SCAN tests, work functions were 0.2 eV too low on average and up to 0.7 (37 faces of 16 crystals), and five elements' mean surface energies within 21% of measurement; compounds' are untested."}, "notes": ["The surface stress is rough: in our test on one face of a metal, it went from 0.8 to 1.9 N/m with the mesh and the thickness.", "The cut breaks 18.7 Sn–Sn (3.11 to 3.40 Å) and 9.4 Pd–Sn (2.80 to 2.81 Å) bonds per nm², for the two new faces together.", "The slab is bare and stoichiometric. A learned potential (PET-OMat) chose its cut and starting positions, from which r²SCAN relaxed it. A reconstruction may have been missed, and no other thickness was tried.", "The values leave out spin–orbit coupling.", "The remaining notes are on the crystal's structure and ground state.", "r²SCAN puts grey tin, the reference for Sn, about 0.1 eV per atom too far below white tin, the metal (against the real difference in Mehl et al., arXiv:2010.07168). So a metal's formation energy can be about 0.1 eV too high for each Sn atom, as our fit to measured intermetallics also finds, with a wide scatter. That changes its energy above the hull only where elemental Sn is a competing phase."], "structure": {"origin_choice": 2, "cell": {"a": 6.478, "b": 11.571, "c": 6.442}, "sites": [["Pd", "4a", 0, 0.25, 0.25], ["Sn", "16i", 0.1711, 0.1243, 0.5808]], "relaxed_in": "r²SCAN", "starting_structure": "a measured one from the Crystallography Open Database", "slab": {"atoms": 30, "thickness_A": 17.0, "surface_cell": {"a": 6.44, "b": 6.63, "gamma": 90.0}}}, "values": {"surface_energy_J_per_m2": 0.56, "work_function_eV": 4.23, "tensile_surface_stress_averaged_over_directions_N_per_m": -0.1, "outer_atoms_move_out_from_slab_middle_A": {"Sn": -0.25}}, "ground_state": {"method": "r²SCAN", "program": "dft", "energy_above_hull_meV_per_atom": 55, "magnetic_order": "none"}, "run_times": {"this_property": ["The learned potential PET-OMat, first guess at the structure, which DFT may not use (10 atoms): 8 s on 4 vCPUs (AMD EPYC).", "The learned potential PET-OMat, screening and relaxations of candidate slabs, 3 runs (at most 112 atoms): from 56 s (1 face) to 6.9 min (14 faces) on 16 vCPUs (AMD EPYC), summing to 8.8 min.", "r²SCAN relaxation in a fixed cell, 3 runs (36 k-points, cell with vacuum): from 74 s (20 atoms, 4 steps) to 7.0 min (30 atoms, 7 steps) on 16 vCPUs (AMD EPYC), summing to 15 min.", "r²SCAN single point, 6 runs: from 13 s (10 atoms, 891 k-points) to 79 s (30 atoms, 81 k-points, cell with vacuum) on 16 vCPUs, summing to 5.3 min.", "Together these used 7.7 vCPU-hours.", "These runs were for 3 cuts of its faces together."]}}